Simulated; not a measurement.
{"formula": "ZrIrAl5", "space_group": "P4/mmm", "property": "Mössbauer parameters", "of": {"nucleus": "193Ir"}, "method": {"name": "r²SCAN", "program": "dft", "known_error": "These runs use's own PAW data, which differ from the ground state's."}, "notes": ["Spin–orbit coupling is left out, which can move the gradients at and beside Ir. In our tests it moved some heavy elements' by next to nothing, and Bi's in Bi₂Se₃ by over half."], "structure": {"cell": {"a": 4.194, "c": 6.761}, "sites": [["Zr", "1a", 0, 0, 0], ["Ir", "1b", 0, 0, 0.5], ["Al", "1c", 0.5, 0.5, 0], ["Al", "4i", 0, 0.5, 0.2986]], "relaxed_in": "r²SCAN", "starting_structure": "a calculated one from the Alexandria database"}, "values": {"sites": {"Ir": {"isomer_shift_mm_per_s": 0.65, "quadrupole_splitting_mm_per_s": 1.19, "Vzz_1e21_V_per_m2": 7.73, "asymmetry": 0, "Vzz_axis": "along c"}}}, "ground_state": {"method": "r²SCAN", "program": "dft", "energy_above_hull_meV_per_atom": 20, "magnetic_order": "none"}, "notes_on_the_results": {"notes": ["The parameters are for atoms at rest. Velocities are for the γ ray of 73 keV. The splitting has the sign of eQVzz, for the ground level's tabulated quadrupole moment Q of +751 mb (Stone, IAEA, INDC(NDS)-0833, 2021).", "By Löwdin's projections in the DFT code, Ir's d orbitals hold 8.27 electrons, and dxy + dx²−y² − (dxz + dyz)/2 − dz² is +0.01, with z along the axis of Vzz. These counts move charge from anions to cations, so they compare only between sites with like neighbours, and to about 0.03 electron. A positive imbalance makes Vzz more positive, but uneven p orbitals, which aren't counted, often outweigh it.", "The isomer shift is against Ir metal, from the density at the nucleus by a straight line that is fitted to the measured shifts of 7 sites. So few sites make the known error itself unsure, and five of them are complex ions, which we calculated in salts of our own choice."]}, "run_times": {"this_property": ["r²SCAN single point with electric field gradients (7 atoms, 3,200 k-points): 28 s on 4 vCPUs (Intel Xeon).", "r²SCAN single point with electric field gradients on a coarser k-mesh as a check (7 atoms, 1,536 k-points): 19 s on 4 vCPUs (Intel Xeon).", "r²SCAN single point (7 atoms, 720 k-points): 10 s on 4 vCPUs (AMD EPYC).", "Together these used 3.8 vCPU-minutes."]}}